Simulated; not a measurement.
{"formula": "Cs2PdF4", "space_group": "P4/mmm", "property": "spin–orbit splittings at the band edges", "method": {"name": "r²SCAN with spin–orbit coupling", "program": "dft", "known_error": "In our tests on 11 semiconductors with no atom heavier than tellurium, r²SCAN's split-off energies were typically 5% under the measured ones (in Carrier and Wei, arXiv:cond-mat/0403409), while its gaps are usually too narrow, and its spin splittings have had only one test against measurement (Sakano et al., arXiv:1205.3005)."}, "notes": ["The bands, and so the gap, were made self-consistent with spin–orbit coupling, with no atom moved.", "The crystal has an inversion, which with time reversal keeps every level twofold, so no band's spins are split.", "The remaining notes are on the crystal's structure and ground state.", "In our tests on compounds of Rh, Ir, Pd, Pt or Au with oxygen or a halogen, the gap in r²SCAN was typically 30 to 50% narrower than HSE06's, which may itself be too wide."], "values": {"r²SCAN_gap_without_the_coupling_eV": 2.31, "r²SCAN_gap_with_the_coupling_eV": 2.25, "valence_top_at": "A", "conduction_bottom_at": "A", "valence_spin_splitting_meV": 0, "valence_spin_splitting_coefficient_α_eV_Å": 0, "conduction_spin_splitting_meV": 0, "conduction_spin_splitting_coefficient_α_eV_Å": 0}, "structure": {"cell": {"a": 6.572, "c": 3.982}, "sites": [["Cs", "2e", 0, 0.5, 0.5], ["Pd", "1a", 0, 0, 0], ["F", "4j", 0.2122, 0.2122, 0]], "relaxed_in": "r²SCAN", "starting_structure": "a calculated one from the Open Quantum Materials Database"}, "ground_state": {"method": "r²SCAN", "program": "dft", "energy_above_hull_meV_per_atom": 0, "magnetic_order": "none"}, "notes_on_the_results": {"notes": ["Without the coupling, neither edge is a threefold level that lies clear of the other bands, so no split-off energy is given."]}, "run_times": {"this_property": ["r²SCAN+SOC single point with band energies (7 atoms, 48 k-points, with a search for the band edges over many further k-points): 8 s on 16 vCPUs (Intel Xeon)."]}}